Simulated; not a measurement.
{"formula": "TiO2", "space_group": "P2_1/c", "property": "point defect", "of": {"defect": "interstitial Ti"}, "method": {"name": "HSE06 supercell at one k-point, with the atoms held where r²SCAN left them after a search in PBEsol, and corrected for its size", "program": "VASP 6.6.1, with our DFT code for the band gap and the permittivities, and pydefect 0.10.1 for the correction"}, "notes": ["Charges from +4 to 0 were calculated, in a supercell of 96 atoms whose images lie 10.1 Å apart. There, at one mean-value k-point, away from Γ, VASP relaxed 16 defect structures with PBEsol, and then, with r²SCAN, the best at each charge that the defect held. A relaxation stops, often at its first step in the second functional, once it is predicted to gain under 4 meV more in the first or 8 meV in the second, and that gain is counted. One that runs out of steps may have up to 50 meV left. The size correction (after Kumagai and Oba) uses a static permittivity of 21 to 30 by axis.", "VASP then ran HSE06 on five of the defect's structures and on the perfect cell, with the atoms held. Those are the states that were stable in r²SCAN or might become so, with any other spin that lay lowest in PBEsol but that neither of the two could hold, and the hybrid hasn't tested any other charge. The valence-band top is the perfect cell's highest level, moved by r²SCAN's step from its k-point to the true top, and the gap of 3.8 eV is HSE06's by our DFT code.", "Each charge's spin was chosen at a k-point that splits degenerate levels, and in PBEsol unless another came close there, so a higher one may be the true one. Only its likeliest places were calculated, so a lower one may have been missed. Only the nearest neighbours are listed, so longer bonds may be left out.", "In such a compound of Ti, HSE06's gap may be too wide as well as too narrow, and the levels' depths err with it.", "The remaining notes are on the crystal's structure and ground state.", "The gap in r²SCAN is typically 20 to 30% too narrow, by our tests."], "caution": "Some of these results are doubtful; see the notes after them.", "structure": {"cell": {"a": 4.804, "b": 4.866, "c": 5.04, "beta": 99.87}, "sites": [["Ti", "4e", 0.223, 0.0545, 0.2855], ["O", "4e", 0.0537, 0.742, 0.5366], ["O", "4e", 0.4365, 0.1777, 0.6477]], "relaxed_in": "r²SCAN", "starting_structure": "a calculated one from the Materials Project"}, "values": {"host_band_gap_eV": 3.84, "stable_charges": [4, 3, 2, 1, 0], "further_charges_may_be_stable": true, "transition_levels": [{"charges": "+4/+3", "above_valence_band_eV": 2.14, "below_conduction_band_eV": 1.7}, {"charges": "+3/+2", "above_valence_band_eV": 2.8, "below_conduction_band_eV": 1.03}, {"charges": "+2/+1", "above_valence_band_eV": 3.11, "below_conduction_band_eV": 0.73}, {"charges": "+1/0", "above_valence_band_eV": 3.75, "below_conduction_band_eV": 0.09}]}, "ground_state": {"method": "r²SCAN", "program": "our DFT code", "energy_above_hull_meV_per_atom": 41, "magnetic_order": "none"}, "notes_on_the_results": {"notes": ["As the Fermi level rises through the gap, the defect's charge goes from +4 to +3, then +2, then +1, then 0. (+4/+3) lies 2.14 eV above the valence-band top and 1.70 eV below the conduction-band bottom. (+3/+2) lies 2.80 eV above the valence-band top and 1.03 eV below the conduction-band bottom. (+2/+1) lies 3.11 eV above the valence-band top and 0.73 eV below the conduction-band bottom. (+1/0) lies 3.75 eV above the valence-band top and 0.09 eV below the conduction-band bottom. No negative state was found to be stable in the gap.", "Counting from the valence-band top, the study from r²SCAN's energies, in the same gap, has (+4/+3) at 2.10 eV; (+3/+2) at 2.72 eV; (+2/+1) at 2.93 eV; (+1/0) at 3.26 eV. Not all of that study's levels are settled.", "At a charge of +4, it has 7 O at 1.87 to 2.24 Å. At a charge of +3, with one unpaired electron and 88% of the atoms' spin on two Ti, it has 7 O at 1.90 to 2.21 Å. At a charge of +2, with two unpaired electrons and 84% of the atoms' spin on three Ti, it has 7 O at 1.93 to 2.21 Å. At a charge of +1, with one unpaired electron and 70% of the atoms' spin on two Ti, it has 7 O at 1.96 to 2.21 Å and 1 Ti at 2.34 Å. At a charge of 0, it has 7 O at 1.97 to 2.20 Å and 1 Ti at 2.34 Å.", "At a charge of +1, HSE06 leaves a force of 0.9 eV/Å, net of any in the perfect cell, on an atom, so that state might gain up to some tenths of an eV by relaxing.", "Where Ti has a partly filled d or f shell, its levels are less sure, since its structures and spins come from semilocal functionals, and a hybrid too can misplace such a shell. No run was made at a negative charge, since the search stops where PBEsol shows no level of the defect's own for more electrons, so such a state isn't ruled out.", "In r²SCAN another spin lay about as low at a charge of +2. The hybrid may not have been run with that spin, so such a charge may be more stable than it seems here.", "The remaining notes are on the crystal's structure and ground state.", "The crystal lies 41 meV per atom above another structure of this formula, a measured one (COD 7206075) in space group I4_1/amd.", "Another structure of this formula, a measured one (COD 9001681) in space group P4_2/mnm, lies 27 meV per atom below the crystal."], "on_the_method": {"known_error": "This sort of defect wasn't checked systematically, but donors' levels deeper than 0.1 eV were 0.3 eV from measured ones on average, and anion vacancies' 0.5 eV."}}, "run_times": {"this_property": ["Our DFT code, r²SCAN single point (12 atoms, 90 k-points): 7 s on 4 vCPUs (AMD EPYC).", "Our DFT code, HSE06 single point with band energies (12 atoms, 90 k-points, bands at 5 k-points): 59 s on 16 vCPUs (AMD EPYC).", "Our DFT code, r²SCAN single point with band energies (12 atoms, 160 k-points, bands at 4 k-points): 10 s on 4 vCPUs (AMD EPYC).", "Our DFT code, r²SCAN DFPT Γ-point phonons, permittivity and Born charges with their ground state (12 atoms, 126 k-points, further k-points of its own for the field's response): 22 s on 16 vCPUs (AMD EPYC).", "pydefect, finite-size charge corrections, 22 runs: 2 to 3 s each on 4 vCPUs (AMD EPYC), summing to 53 s.", "Its runs, timed or not, include those on the perfect crystal, and the semilocal search for the defect's structures."]}}